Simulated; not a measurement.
{"formula": "LaY6In", "space_group": "P4/mmm", "property": "optical response and colour of a metal", "method": {"name": "r²SCAN", "program": "dft", "known_error": "In our tests on 21 metals, its reflectance near 633 nm missed the measured one by 4 percentage points in the median, but by 19 to 28 in copper, TiN and AuAl₂, and in an earlier test by 38 in VN."}, "notes": ["The spectrum is that of independent particles, without local fields or spin–orbit coupling. The free electrons' damping isn't calculated, but taken as 0.1 eV. The transitions between bands are smeared by 0.1 eV, and their lifetimes, which would smooth peaks and dips, are left out.", "A reflectance is a flat surface's at normal incidence, and the colour is that of its mirror reflection in daylight. They and ε are means over polarisations. The film is free-standing and has that mean ε, and the sunlight is AM1.5G. The sphere is far smaller than the wavelength, and a value for a range is a mean over photon energy.", "The lowest plasmon is taken as the first energy at which ε₁ rises through zero with an ε₂ under 2, or under 5 if that zero is sharp. The strongest peak of energy loss can lie far higher. Over 8 eV ε₁ often grazes zero, so the plasmon can be many eV wide, and another zero could have counted. Its energy hasn't been tested against measurement.", "The remaining notes are on the crystal's structure and ground state.", "r²SCAN can give a metal moments that are too large, or that the real one lacks, and can choose the wrong order."], "caution": "Some of these results are doubtful; see the notes after them.", "values": {"unscreened_plasma_energy_of_free_electrons_eV": 2.11, "least_unscreened_plasma_energy_over_polarisations_eV": 1.98, "polarisation_of_plasmon_and_onset": "none, as they are those of the mean ε", "lowest_plasmon_eV": 11.74, "interband_onset_eV": null, "reflectance_percent": {"450 nm": 50, "550 nm": 54, "633 nm": 56, "650 nm": 57}, "permittivity_at_633_nm": {"ε1": -4.4, "ε2": 16}, "interband_ε2": {"0.5 eV": 61, "0.75 eV": 54, "1 eV": 42, "1.25 eV": 33, "1.5 eV": 25, "2 eV": 16, "3 eV": 11, "5 eV": 5.6}, "plasmonic_quality_−ε1/ε2_at_633_nm": 0.27, "colour_CIELAB": {"L*": 78, "a*": 1, "b*": 3, "C*": 3}, "sunlight_absorbed_by_an_opaque_piece_percent": 41, "daylight_through_a_10_nm_film_percent": 30, "width_of_hyperbolic_range_eV": 0.0, "absorption_of_a_small_sphere_in_water_um2_per_um3": {"400 to 700 nm": 20, "700 to 1350 nm": 5.1}, "mean_interband_ε2_from_800_to_2500_nm": 42}, "structure": {"cell": {"a": 5.048, "c": 9.992}, "sites": [["La", "1a", 0, 0, 0], ["Y", "1c", 0.5, 0.5, 0], ["Y", "1d", 0.5, 0.5, 0.5], ["Y", "4i", 0, 0.5, 0.2602], ["In", "1b", 0, 0, 0.5]], "relaxed_in": "r²SCAN", "starting_structure": "a calculated one from the Alexandria database"}, "ground_state": {"method": "r²SCAN", "program": "dft", "energy_above_hull_meV_per_atom": 81, "magnetic_order": "ferrimagnetic", "kind_of_order_is_decided_in_this_method": false}, "notes_on_the_results": {"notes": ["The free electrons' plasma energy is 2.11 eV (2.2 across c and 2.0 along c). The mean ε₁ first rises through zero at 0.20 eV, but with an ε₂ of 119 that is too damped to count as a plasmon. The lowest zero that is sharp, or has little loss, is the plasmon at 11.74 eV.", "The mean ε₂ of the transitions between bands is already over 1 at 0.3 eV, the lowest energy that is looked at, so no onset is given. A clear window, in which it stays under 1 just above the plasmon, is looked for only where the plasmon lies under 5 eV.", "At 633 nm, depending on the polarisation, it reflects 58% across c and 52% along c, a contrast of 6 points.", "The absorption of a small sphere of it in water has no strong, clear peak between 0.5 and 5 eV, but rises to 91 μm² per μm³ by 5 eV. The sphere's plasmon needs ε₁ near −3.5 and a small ε₂.", "From 0.91 eV to 1.04 eV, ε₁ is negative for one polarisation and positive for another. But to count as hyperbolic it has to be larger in size than ε₂ in both, and no such range is 0.05 eV wide. Within that stretch it comes nearest at 1.00 eV, where ε is 1.2 + 40i across c and −1.3 + 46i along c.", "These are the figures of the magnetic order that is given, and can change much with that order. The plasma energy and colour can be far off if the moments are false. Its magnetic order, with its orbitals, has less symmetry than the structure, and so adds to any difference between polarisations. Domains, or warmth, would average that part out. r²SCAN misplaces the f levels of La, so the transitions from or to them are unreliable.", "The remaining notes are on the crystal's structure and ground state.", "The magnetic order is undecided, since the lowest states are too close to rank with confidence.", "In its magnetic order, a distortion shifts atoms by up to 0.04 Å, which is averaged out in the structure that is given."]}, "run_times": {"this_property": ["r²SCAN single point with independent-particle optics (8 atoms, 400 k-points, 100-point k-mesh for the optics, 158 bands, k·p interpolation between the k-points, spin-polarised): 3.7 min on 4 vCPUs (AMD EPYC)."]}}